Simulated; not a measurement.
{"formula": "Zr2Mn3Ni", "space_group": "R-3m", "property": "Bader charges", "method": {"name": "r²SCAN, with Bader's analysis of the density", "program": "our DFT code", "known_error": "In our tests on over 100 crystals, our DFT code's and VASP's mean charges of an element differed by 0.01 e in the median, and by about 0.3 e at most, in perchlorates, where our DFT code's match a calculation with all the electrons."}, "notes": ["A Bader charge is not an oxidation state: in a salt it's usually smaller, and in an alloy it also counts how the atoms share the space.", "Our own script averages the atoms' charges, and gives any maximum of the density on a bond between two like atoms of a non-metal or metalloid to those atoms.", "Electrons between the atoms, as in an electride, count as an atom's unless the density has a maximum there.", "The remaining notes are on the crystal's structure and ground state.", "r²SCAN can give a metal moments that are too large, or that the real one lacks, and can choose the wrong order.", "r²SCAN's large moments on Mn made several metals' volumes over 5% too large in our tests."], "caution": "The crystal's structure or ground state is in some doubt; see the notes after the results.", "structure": {"cell": {"a": 5.222, "c": 12.182}, "sites": [["Zr", "6c", 0, 0, 0.3739], ["Mn", "9d", 0.5, 0, 0.5], ["Ni", "3a", 0, 0, 0]], "relaxed_in": "r²SCAN", "starting_structure": "a calculated one from the Alexandria database"}, "values": {"mean_charges_e": {"Zr": 1.16, "Mn": -0.4, "Ni": -1.14}, "mean_basin_volumes_Å3": {"Zr": 15.9, "Mn": 15.7, "Ni": 16.9}}, "ground_state": {"method": "r²SCAN", "program": "our DFT code", "energy_above_hull_meV_per_atom": 0, "magnetic_order": "ferrimagnetic"}, "notes_on_the_results": {"notes": ["The remaining notes are on the crystal's structure and ground state.", "Learned potentials relaxed some other structures of this formula and put them higher, and DFT didn't calculate them, so one may still be lower."]}, "run_times": {"this_property": ["Our DFT code, r²SCAN single point with Bader charges (6 atoms, 1,024 k-points, spin-polarised): 58 s on 4 vCPUs (AMD EPYC)."]}}